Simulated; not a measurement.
{"material": "amorphous LaAlO₃", "defect": "interstitial O", "method": "These results are calculated by density functional theory, in the hybrid HSE06 unless a key names another functional. The film is modelled by 6 periodic cells, with no surface, which were chosen from 8 for a low energy and a wide gap. First the learned potential PET-MAD-S 1.6 quenched them from the melt at about 60 K/ps, with springs to keep hot anions from pairing. r²SCAN then aged each by keeping whichever of over 100 local disturbances lowered it, and r²SCAN+rVV10 relaxed it to zero stress. Plain r²SCAN then relaxed its atoms once more. Each site is a random hollow of a cell. The film only relaxes about the defect, and isn't melted or annealed with it. The search can move the defect by a bond or more, and to another place at each charge. Our plane-wave PAW DFT code relaxed each charge at fixed volume and spin, first in r²SCAN (500 eV) from distorted starts and from the neighbouring charges' structures, and then in HSE06 (450 eV) from the best of those, at the k-point (¼, ¼, ¼), with Γ too for the band edges. Spin–orbit coupling and zero-point motion are left out. Charged cells have Kumagai and Oba's correction, and vertical levels that of Gake et al., both in our own code, with the film's dielectric constants from perturbation theory in r²SCAN, at Γ in one to three of its cells.", "known_error": "In our tests, mostly on vacancies, H and main-group guests in oxides and nitrides, a site's thermodynamic level in HSE06 moved by 0.05 eV in VASP at the same structures (root mean square), by 0.2 in a cell four times as large, and by 0.2 with 60% more starts, which moved a mean of six sites by 0.1. Most hardly moved, and a few by 1 eV or more. Those starts moved HSE06's vertical levels by 0.4 eV, and formation energies in both HSE06 and r²SCAN by 0.2, apart from two sites in Si₃N₄. Where we compared them, HSE06's gaps of such cells lay from about 1.5 eV under measured ones (SiO₂ and AlN) to about 1 over (Nb₂O₅), so whether a level near an edge is in a real film's gap isn't settled.", "check_against_measurements": "In HSE06, eleven vertical levels in amorphous oxides were 0.9 eV from measured absorption, photoemission and detrapping energies (root mean square), which misses our bar of 0.6, though an absorption also has the attraction that these leave out. The error in a change was 1.2 eV, against 2.1 for predicting none. HSE06's thermodynamic levels in two silicate glasses failed against redox potentials in melts: under 80% of pairs were in order, and changes were worse than predicting none. A melt compensates each charge and these cells don't, and the errors follow the defect's charge, by about 1 eV for each unit.", "definitions": "A level is the Fermi level at which two relaxed charges are equal in energy, whatever barrier lies between them. A vertical level keeps the atoms of its first charge, and has no attraction between electron and hole. Each method's edges are its own highest filled and lowest empty levels of the same cell with nothing added. They can be tail states, and they and the film's own traps can lie on the miscoordinated atoms that a fast quench leaves. U is the level at which a charge gains an electron less that at which it loses one. It is given only at sites where every carrier is on or beside the defect, so its mean needn't be the difference of the mean levels. A carrier counts as spread if under about half of it lies in a sphere of 15 atoms' volume. So small a cell can't hold a shallow, hydrogen-like state. A state with no unpaired electron is spin-restricted. Each method has its own state of each charge, which is the lowest that it found, except that one with a spread carrier has to be 0.7 eV lower to count, and one with a carrier trapped elsewhere 0.5 eV. Charges that weren't tried can be lower, as the film itself can trap further carriers. A bond is any contact within 0.45 Å of the covalent radii's sum that no third atom bridges at over 80°. Formation energies have the Fermi level at the method's own valence edge, and exchange atoms with O₂ molecules. They leave out what the glass itself gained, where undoing the defect shows a gain. An atom's spin or share is that in its Voronoi cell.", "charges_tried": ["+1", "0", "−1", "−2"], "site": "5 of 6", "place_angstrom": [9.03, 2.29, 8.28], "the_host_cells_atoms_by_number_of_bonds_in_r2scan": {"Al": {"4": 17, "5": 4}, "La": {"5": 2, "6": 3, "7": 13, "8": 3}, "O": {"3": 23, "4": 38, "5": 2}}, "structure_before_relaxing_made_from_the_r2scan_host": {"lattice_angstrom": [[12.096, -0.073, 0.108], [-0.079, 11.02, -0.047], [0.104, -0.046, 11.244]], "positions_angstrom": {"Al1": [0.77, 8.32, 5.55], "Al2": [2.89, 8.77, 4.11], "Al3": [4.6, 5.72, 1.09], "Al4": [5.71, 1.34, 2.55], "Al5": [9.34, 0.6, 2.74], "Al6": [5.94, 9.63, 8.11], "Al7": [11.64, 0.06, 6.78], "Al8": [9.26, 5.46, 4.61], "Al9": [7.1, 4.08, 8.03], "Al10": [11.42, 5.72, 6.35], "Al11": [1.93, 6.3, 7.54], "Al12": [6.08, 7.78, 10.46], "Al13": [5.08, 6.49, 6.6], "Al14": [11.59, 6.5, 3.32], "Al15": [3.02, 8.82, 7.15], "Al16": [7.51, 5.33, 10.33], "Al17": [8.92, 10.6, 7.87], "Al18": [7.37, 9.77, 1.69], "Al19": [12.08, 1.27, 9.54], "Al20": [9.85, -0.16, 10.96], "Al21": [2.77, 9.16, 10.23], "La22": [2.31, 1.0, 4.18], "La23": [10.64, 4.57, 9.66], "La24": [2.7, 2.01, 0.45], "La25": [9.86, 9.1, 4.39], "La26": [9.48, 7.28, 0.85], "La27": [8.74, 2.22, 5.39], "La28": [1.43, 6.04, 11.43], "La29": [11.6, 3.18, 2.11], "La30": [7.63, 3.83, 2.19], "La31": [2.76, 5.39, 3.71], "La32": [8.23, 7.25, 7.61], "La33": [3.66, 0.78, 8.26], "La34": [4.22, 4.38, 9.4], "La35": [6.47, 6.92, 3.92], "La36": [6.75, 1.45, 10.27], "La37": [4.19, 9.48, 1.5], "La38": [0.3, 10.07, 1.31], "La39": [5.9, 10.49, 5.09], "La40": [1.32, 3.11, 7.17], "La41": [5.02, 3.24, 5.57], "La42": [11.62, 8.39, 9.1], "O43": [11.49, 2.68, 8.63], "O44": [7.3, 10.29, 7.16], "O45": [4.6, 9.65, 7.0], "O46": [2.32, 9.49, 5.63], "O47": [11.35, 8.01, 2.48], "O48": [9.45, 2.34, 2.91], "O49": [8.75, 7.04, 5.16], "O50": [3.62, 3.14, 7.52], "O51": [7.16, 2.69, 7.01], "O52": [4.24, 8.27, 10.6], "O53": [6.11, 10.66, 2.53], "O54": [11.71, 9.58, 5.78], "O55": [2.76, 3.28, 4.66], "O56": [4.47, 2.16, 10.04], "O57": [4.62, 8.75, 3.91], "O58": [11.27, 0.91, 11.1], "O59": [-0.23, -0.1, 8.42], "O60": [3.54, 6.91, 1.84], "O61": [8.41, 5.06, 8.61], "O62": [12.29, 3.92, 11.41], "O63": [4.32, 0.97, 5.65], "O64": [11.53, 6.98, 5.07], "O65": [2.51, 9.65, 8.6], "O66": [7.77, 4.57, 4.43], "O67": [1.98, 5.44, 9.04], "O68": [6.65, 3.78, 9.73], "O69": [1.1, 1.65, 2.17], "O70": [12.77, 1.2, 6.09], "O71": [11.29, 6.51, 10.73], "O72": [5.56, -0.17, 9.3], "O73": [1.31, 8.35, 10.8], "O74": [10.83, -0.25, 2.89], "O75": [5.66, 6.04, -0.34], "O76": [2.19, 9.79, 2.88], "O77": [5.73, 5.24, 2.34], "O78": [1.04, 5.3, 6.37], "O79": [2.63, 10.62, 0.06], "O80": [8.4, 11.07, 4.15], "O81": [8.85, 0.26, 9.56], "O82": [6.43, 9.0, 0.47], "O83": [10.46, 9.27, 11.1], "O84": [8.1, 8.48, 2.64], "O85": [10.34, 4.51, 5.63], "O86": [10.87, 6.28, 7.9], "O87": [10.03, 5.63, 3.01], "O88": [1.72, 1.71, 9.43], "O89": [9.61, 9.0, 7.96], "O90": [6.29, 7.61, 6.07], "O91": [1.84, 7.41, 4.37], "O92": [8.64, 4.79, 0.24], "O93": [3.54, 7.05, 7.26], "O94": [5.81, 5.16, 7.52], "O95": [4.0, 1.18, 2.36], "O96": [3.38, 4.54, 0.5], "O97": [6.25, 8.08, 8.74], "O98": [9.91, 0.51, 6.69], "O99": [7.94, 7.06, 10.34], "O100": [1.18, 7.84, 7.22], "O101": [4.66, 5.67, 5.09], "O102": [8.62, 0.02, 1.17], "O103": [6.44, 2.14, 1.2], "O104": [12.73, 5.33, 2.68], "O105": [6.43, 2.05, 4.0], "O106": [9.03, 2.29, 8.28]}}, "gap_in_hse06_ev": 5.19, "gap_in_r2scan_ev": 4.09, "levels": [{"charges": "+1/0", "above_valence_edge_in_hse06_ev": 0.75, "below_conduction_edge_in_hse06_ev": 4.44, "above_valence_edge_in_r2scan_ev": -0.03}, {"charges": "0/−1", "above_valence_edge_in_hse06_ev": 2.04, "below_conduction_edge_in_hse06_ev": 3.16, "above_valence_edge_in_r2scan_ev": 1.06}, {"charges": "−1/−2", "above_valence_edge_in_hse06_ev": 1.79, "below_conduction_edge_in_hse06_ev": 3.4, "above_valence_edge_in_r2scan_ev": 0.9}, {"charges": "0/−2", "above_valence_edge_in_hse06_ev": 1.91, "below_conduction_edge_in_hse06_ev": 3.28, "above_valence_edge_in_r2scan_ev": 0.98}], "vertical_levels": [{"from_charge": "+1", "to_charge": "0", "above_valence_edge_in_hse06_ev": 2.83, "below_conduction_edge_in_hse06_ev": 2.37}, {"from_charge": "−1", "to_charge": "−2", "above_valence_edge_in_hse06_ev": 3.7, "below_conduction_edge_in_hse06_ev": 1.5}, {"from_charge": "−2", "to_charge": "−1", "above_valence_edge_in_hse06_ev": 0.11, "below_conduction_edge_in_hse06_ev": 5.09}], "u_by_charge_in_hse06_ev": {"0": 1.29, "−1": -0.25}, "states_in_hse06": [{"charge": "+1", "unpaired_electrons": 1, "carriers": "on or beside the defect", "lowest_of_the_charges_tried_at_fermi_levels": "below 0.75 eV", "formation_energy_in_hse06_ev": -0.18, "formation_energy_in_r2scan_ev": 0.5, "correction_included_in_hse06_ev": 0.18, "bonds_of_the_added_O": "O at 1.31, La at 2.61 Å", "new_bonds_between_anions": ["O43–O106 at 1.31 Å"], "atoms_with_most_spin": [{"atom": "O106", "spin": 0.65}, {"atom": "O43", "spin": 0.31, "from_the_added_atom_angstrom": 1.3, "bonds": "O at 1.31, Al at 1.93, La at 2.53, La at 2.80 Å"}], "other_minima": [{"uncorrected_energy_over_this_in_hse06_ev": -0.09, "unpaired_electrons": 1, "carriers": "some trapped elsewhere in the film"}], "unpaired_electrons_tried_in_either_method": [1, 3], "starts": {"HSE06": 3, "r²SCAN": 29}, "largest_force_ev_per_angstrom": 0.038, "relaxed_positions_of_atoms_that_moved_over_0.15_angstrom": {"Al19": [12.2, 1.01, 9.55], "La23": [10.57, 4.7, 9.74], "La40": [1.5, 3.12, 6.99], "O43": [11.36, 2.53, 8.71], "O55": [2.69, 3.3, 4.8], "O58": [11.34, 0.75, 11.04], "O106": [10.08, 2.5, 8.42]}}, {"charge": "0", "unpaired_electrons": 0, "carriers": "on or beside the defect", "lowest_of_the_charges_tried_at_fermi_levels": "above 0.75 eV and below 1.91 eV", "formation_energy_in_hse06_ev": 0.58, "formation_energy_in_r2scan_ev": 0.47, "bonds_of_the_added_O": "Al at 1.77, Al at 1.79, La at 2.41 Å", "O_atoms_that_moved_over_1.2_angstrom_and_may_have_moved_the_defect": 2, "new_bonds_between_anions": ["O70–O98 at 1.47 Å"], "other_minima": [{"uncorrected_energy_over_this_in_hse06_ev": 0.06, "unpaired_electrons": 0}, {"uncorrected_energy_over_this_in_hse06_ev": 0.22, "unpaired_electrons": 0}], "unpaired_electrons_tried_in_either_method": [0, 2], "starts": {"HSE06": 4, "r²SCAN": 27}, "largest_force_ev_per_angstrom": 0.039, "relaxed_positions_of_atoms_that_moved_over_0.15_angstrom": {"Al7": [11.58, -0.08, 6.9], "La22": [2.34, 1.15, 4.09], "La27": [8.94, 2.25, 5.43], "La40": [1.23, 3.18, 7.37], "O51": [7.3, 2.77, 6.95], "O55": [3.1, 3.31, 4.27], "O66": [7.75, 4.7, 4.34], "O70": [12.9, 1.02, 6.29], "O98": [12.36, 2.09, 5.44], "O106": [9.92, 0.52, 6.78]}}, {"charge": "−1", "unpaired_electrons": 1, "carriers": "on or beside the defect", "formation_energy_in_hse06_ev": 2.61, "formation_energy_in_r2scan_ev": 1.53, "correction_included_in_hse06_ev": 0.02, "bonds_of_the_added_O": "Al at 1.80, Al at 1.81, La at 2.38 Å", "O_atoms_that_moved_over_1.2_angstrom_and_may_have_moved_the_defect": 2, "atoms_with_most_spin": [{"atom": "O98", "spin": 0.9, "from_the_added_atom_angstrom": 3.2, "bonds": "La at 2.52, La at 2.71, La at 2.81 Å"}], "other_minima": [{"uncorrected_energy_over_this_in_hse06_ev": 0.25, "unpaired_electrons": 1}, {"uncorrected_energy_over_this_in_hse06_ev": 2.95, "unpaired_electrons": 1, "carriers": "some trapped elsewhere in the film"}], "unpaired_electrons_tried_in_either_method": [1], "starts": {"HSE06": 4, "r²SCAN": 31}, "largest_force_ev_per_angstrom": 0.026, "relaxed_positions_of_atoms_that_moved_over_0.15_angstrom": {"Al7": [11.79, -0.05, 6.87], "Al8": [9.24, 5.63, 4.59], "La27": [9.18, 2.29, 5.49], "La29": [11.65, 3.2, 2.34], "La40": [1.16, 3.09, 7.16], "O49": [8.76, 7.21, 5.15], "O51": [7.39, 2.79, 6.94], "O55": [2.99, 3.28, 4.4], "O60": [3.43, 6.85, 1.73], "O66": [7.72, 4.84, 4.3], "O70": [13.14, 0.95, 6.34], "O72": [5.56, -0.09, 9.17], "O85": [10.16, 4.68, 5.75], "O95": [3.98, 1.08, 2.22], "O98": [11.64, 2.75, 5.11], "O99": [7.89, 7.1, 10.5], "O105": [6.33, 2.22, 3.83], "O106": [10.05, 0.46, 6.73]}}, {"charge": "−2", "unpaired_electrons": 0, "lowest_of_the_charges_tried_at_fermi_levels": "above 1.91 eV", "formation_energy_in_hse06_ev": 4.4, "formation_energy_in_r2scan_ev": 2.43, "correction_included_in_hse06_ev": 0.28, "bonds_of_the_added_O": "Al at 1.79, La at 2.24, La at 2.36 Å", "O_atoms_that_moved_over_1.2_angstrom_and_may_have_moved_the_defect": 1, "other_minima": [{"uncorrected_energy_over_this_in_hse06_ev": 0.09, "unpaired_electrons": 0}], "unpaired_electrons_tried_in_either_method": [0], "starts": {"HSE06": 3, "r²SCAN": 16}, "largest_force_ev_per_angstrom": 0.02, "relaxed_positions_of_atoms_that_moved_over_0.15_angstrom": {"Al12": [6.03, 7.92, 10.54], "Al16": [7.34, 5.45, 10.43], "La23": [10.19, 4.47, 9.37], "La24": [2.53, 2.06, 0.41], "La27": [8.73, 2.4, 5.71], "La28": [1.29, 5.84, 11.27], "La29": [11.72, 3.17, 2.34], "La32": [8.17, 7.33, 7.4], "La35": [6.26, 7.06, 3.71], "La37": [4.17, 9.65, 1.53], "La39": [5.96, 10.68, 5.09], "La40": [1.22, 3.11, 7.3], "O43": [11.51, 2.64, 8.81], "O51": [6.69, 2.55, 7.01], "O55": [2.71, 3.31, 4.43], "O57": [4.65, 8.96, 3.99], "O58": [11.34, 0.72, 11.13], "O60": [4.07, 7.06, 2.13], "O61": [8.04, 5.56, 8.79], "O62": [12.74, 3.56, 11.66], "O71": [11.21, 6.28, 10.63], "O75": [5.47, 6.08, -0.5], "O77": [5.98, 5.27, 2.14], "O79": [2.46, 10.59, 0.11], "O82": [6.3, 9.35, 0.39], "O85": [10.51, 4.52, 5.39], "O86": [10.74, 6.21, 7.77], "O94": [5.77, 5.07, 7.41], "O96": [3.35, 4.71, 0.66], "O97": [6.34, 8.16, 8.83], "O99": [7.7, 7.16, 10.93], "O106": [8.91, 3.52, 7.64]}}]}